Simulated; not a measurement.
{"formula": "ZnSe", "space_group": "P6_3mc", "property": "relaxed structure and formation energy", "method": {"name": "r²SCAN", "program": "dft", "known_error": "On compounds other than oxides and halides in our tests, it missed measured formation enthalpies by 0.06 eV per atom and volumes by 1.6% on average. Its competing phases and elements may have used one too. Put on one zero, their energies agreed within 0.13 meV per atom in nine of ten, but about one magnetic run in fifty ended in another state."}, "notes": ["A learned potential took the relaxation's first steps, and DFT finished it. No distortion of lower symmetry was looked for, except any that an order of spins or orbitals brings, so the crystal may be unstable against one.", "The hull is built from a list of measured and predicted phases of these elements, in the same method. Most of those were relaxed by a learned potential and then loosely by DFT, which in a few left the potential's cell as it was.", "A label such as Zn1 counts that element's sites, in the structure's order.", "A crystal with this formula and space group has been made, but this one began from another, predicted structure, and needn't have the same arrangement of atoms.", "The formation energy is relative to hcp Zn and trigonal Se.", "The gap in r²SCAN is typically 20 to 30% too narrow, by our tests."], "structure": {"cell": {"a": 4.005, "c": 19.65}, "sites": [["Zn", "2a", 0, 0, 0], ["Zn", "2b", "1/3", "2/3", 0.1669], ["Zn", "2b", "1/3", "2/3", 0.8333], ["Se", "2a", 0, 0, 0.1251], ["Se", "2b", "1/3", "2/3", 0.2917], ["Se", "2b", "1/3", "2/3", 0.9581]], "relaxed_in": "r²SCAN", "before_relaxation": {"source": "a calculated one from the Alexandria database", "space_group": "P6_3mc", "cell": {"a": 4.054, "c": 19.9}, "sites": [["Zn", "2a", 0, 0, 0], ["Zn", "2b", "1/3", "2/3", 0.1668], ["Zn", "2b", "1/3", "2/3", 0.8333], ["Se", "2a", 0, 0, 0.1251], ["Se", "2b", "1/3", "2/3", 0.2916], ["Se", "2b", "1/3", "2/3", 0.9581]]}}, "values": {"formation_energy_eV_per_atom": -0.849, "energy_above_hull_meV_per_atom": 0, "cohesive_energy_eV_per_atom": 2.85, "band_gap_eV": 1.88, "gap_is_direct": true, "least_direct_gap_eV": 1.88, "density_g_per_cm3": 5.27, "volume_Å3_per_atom": 22.74, "magnetic_order": "none", "dimensions_of_bonding": 3, "is_polar": true, "nearest_neighbours_Å": {"Zn–Se": 2.45}, "neighbours": {"Zn1": "4 Se (3 at 2.45 and 1 at 2.46 Å) [ZnSe₄ tetrahedron]", "Zn2": "4 Se at 2.45 Å [ZnSe₄ tetrahedron]", "Zn3": "4 Se at 2.45 Å [ZnSe₄ tetrahedron]", "Se1": "4 Zn (3 at 2.45 and 1 at 2.46 Å)", "Se2": "4 Zn at 2.45 Å", "Se3": "4 Zn at 2.45 Å"}, "lowest_mixture_of_other_formulas": [{"formula": "ZnSe2", "space_group": "Pa-3", "share_of_atoms": 0.75, "formation_energy_eV_per_atom": -0.432, "structure_is_from": "the Materials Project"}, {"formula": "Zn", "share_of_atoms": 0.25}], "energy_above_that_mixture_meV_per_atom": -526}, "measured": ["Measured on ZnSe (F-43m): band gap 2.67 eV (300 K, direct).", "Measured on ZnSe (zincblende, F-43m): band gap 2.82 eV (0 K).", "Measured on ZnSe (cubic, F-43m): band gap 2.8 eV.", "Measured on ZnSe (F-43m): band gap 2.8 eV (0 K).", "Measured on ZnSe (zincblende, F-43m): band gap 2.7 eV (298 K).", "Measured on ZnSe (F-43m): band gap 2.58 eV (298 K).", "Measured on ZnSe (phase not stated): cohesive energy 125 kcal/mol (four-coordinate structure).", "Measured on ZnSe (F-43m): cohesive energy 125 kcal/mol.", "Measured on ZnSe (zincblende, F-43m): cohesive energy 2.7 eV per atom.", "Measured on ZnSe (cubic, F-43m): density 5.262 g/cm³ (single crystal, 298 K).", "Measured on ZnSe (F-43m): density 5.33 g/cm³.", "Measured on ZnSe (zincblende, F-43m): density 5.27 g/cm³.", "Measured on ZnSe (F-43m): formation enthalpy -163 kJ/mol, or -0.8447 eV/atom (298 K).", "Measured on ZnSe (stilleite, F-43m): formation enthalpy -163 kJ/mol.", "Measured on ZnSe (F-43m): formation enthalpy -159.1 kJ/mol (298 K).", "Measured on ZnSe (F-43m): volume 22.76 Å³/atom (diffraction).", "Measured on ZnSe (F-43m): volume 22.55 Å³/atom (diffraction)."], "notes_on_the_results": {"notes": ["Through its 4 Se, each Zn shares corners with 12 Zn (Zn–Se–Zn 109 to 110°).", "Another structure of this formula, a measured one (COD 9008857) in space group F-43m, lies 1 meV per atom below the crystal, which counts as a tie, and has nearly the same volume.", "No moments survive from a start with parallel spins.", "The band gap is direct, at Γ."]}, "run_times": {"relaxation_and_ground_state": ["The learned potential PET-MAD, first guess at the structure, which DFT may not use (12 atoms): 14 s on 4 vCPUs (Intel Xeon).", "r²SCAN single point, 2 runs (12 atoms): 23 s (162 k-points) and 24 s (72 k-points, spin-polarised) on 4 vCPUs (AMD EPYC).", "r²SCAN relaxation (12 atoms, 72 k-points, 3 steps): 17 s on 4 vCPUs (AMD EPYC).", "r²SCAN single point with band energies, 2 runs (12 atoms, 72 k-points): 14 s (bands at 3 k-points) and 16 s (bands at 46 k-points) on 4 vCPUs (AMD EPYC).", "Together these used 7.2 vCPU-minutes."]}}